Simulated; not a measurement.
{"formula": "Rb2ThI5Br", "space_group": "I4mm", "property": "effective masses", "method": {"name": "r²SCAN+rVV10 without spin–orbit coupling or phonons, as the bare bands' conductivity masses, averaged over each edge's carriers at 300 K", "program": "The DFT code and BoltzTraP2 26.3.1", "known_error": "We have no test on the bands of thorium, whose masses depend strongly on the functional."}, "notes": ["A carrier's mass is the harmonic mean over directions.", "The distance to the next band is the least at one k-point, among the states within 0.1 eV of the edge.", "Spin–orbit coupling splits a degenerate valence top, and can make the holes' density-of-states mass lighter.", "In reality an actinide's 5f bands are much changed by spin–orbit coupling and by correlation, which are left out, so the figures for any edge that is made of them are only a rough guide.", "The remaining notes are on the crystal's structure and ground state.", "The gap of a halide in r²SCAN+rVV10 is typically 25 to 35% too narrow, by our tests.", "With spin–orbit coupling a gap in r²SCAN+rVV10 is usually too narrow, so it needn't be nearer the real one than the gap without."], "values": {"electron_mass_mₑ": 2.4, "electron_masses_by_direction_mₑ": {"in the ab plane": 1.7, "along c": 9.4}, "electron_density_of_states_mass_mₑ": 2.6, "effective_density_of_conduction_states_at_300_K_per_cm3": 1e+20, "conduction_bottom_at": "Γ", "distance_to_the_next_conduction_band_eV": 0.02, "hole_mass_mₑ": 1.1, "hole_masses_by_direction_mₑ": {"in the ab plane": 1.4, "along c": 0.83}, "hole_density_of_states_mass_mₑ": 3.7, "effective_density_of_valence_states_at_300_K_per_cm3": 1.8e+20, "valence_top_at": "Γ", "distance_to_the_next_valence_band_eV": 0.0}, "structure": {"cell": {"a": 8.425, "c": 11.38}, "sites": [["Rb", "4b", 0, 0.5, 0], ["Th", "2a", 0, 0, 0.2533], ["I", "2a", 0, 0, 0.9864], ["I", "8c", 0.243, 0.243, 0.7459], ["Br", "2a", 0, 0, 0.4996]], "relaxed_in": "r²SCAN+rVV10", "starting_structure": "a calculated one from the Alexandria database"}, "ground_state": {"method": "r²SCAN+rVV10", "program": "dft", "energy_above_hull_meV_per_atom": 33, "magnetic_order": "none"}, "notes_on_the_results": {"notes": ["Two bands meet at the valence top, to within 5 meV."]}, "run_times": {"this_property": ["r²SCAN+rVV10 single point with band energies, 3 runs (9 atoms, 3×3×3 k-mesh): from 13 s (bands at 1 k-point) to 34 s (bands at 35 k-points) on 4 vCPUs (Intel Xeon), summing to 71 s.", "r²SCAN+rVV10 single point with band energies, 4 runs (9 atoms, 3×3×3 k-mesh): from 25 s (bands at 108 k-points) to 96 s (bands at 320 k-points) on 16 vCPUs (Intel Xeon), summing to 3.4 min.", "BoltzTraP2, band interpolation and Boltzmann transport (9 atoms, 12 bands, 386 irreducible k-points): 12 s on 4 vCPUs (AMD EPYC).", "Together these used 60 vCPU-minutes."]}}